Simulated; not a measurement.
{"series": "Mn on In's site in different crystals, at a charge of −1, as a scatterer of heat", "what_changes": "the host, in order of its own conductivity", "about": "These values are gathered from the members' own records, and the series may have further members that aren't given here. A pair of members is compared in the methods that have both. The methods disagree on it if two put it in opposite orders, each by more than any stated margin, and it's otherwise too close to tell if one is within that margin. Signs are counted likewise. A percentage is null where the mean size is within the margin. Agreement between methods doesn't show that they're right.", "quantities": [{"quantity": "the thermal resistivity that 1e20 defects per cm³ add at 300 K, in m K/kW", "methods_and_checks": ["Each value is from VASP's force constants in that method, our T-matrix for one defect, and phono3py's Boltzmann equation, with our own sum over the three lowest branches. HSE06 and PBEsol take part of their force constants from r²SCAN, so the three aren't independent. Scattering by free carriers is left out, and for dopants that give them the measured added resistivity is typically four times r²SCAN's. For other impurities r²SCAN's is typically off by a factor of 1.6, either way. Both missed our pass mark of 1.5. Defects nearly always lower the conductivity, so the tally of signs says little here."], "members": [{"member": "InAs", "r²SCAN": 12.3, "HSE06": 10.7, "PBEsol": 16.6}, {"member": "InP", "r²SCAN": 11.5, "HSE06": 10.6, "PBEsol": 14.2}], "agreement": {"all methods": {"on_each_member's_sign": {"agree": 2, "disagree": 0}, "on_each_pair's_order": {"agree": 1, "disagree": 0}}, "HSE06 against r²SCAN": {"on_each_member's_sign": {"agree": 2, "disagree": 0}, "on_each_pair's_order": {"agree": 1, "disagree": 0}, "mean_difference": -1.25, "mean_absolute_difference_as_percent_of_the_mean_size": 10.5, "mean_absolute_difference_in_changes_between_members_as_percent_of_their_mean_size": 87.5}, "PBEsol against r²SCAN": {"on_each_member's_sign": {"agree": 2, "disagree": 0}, "on_each_pair's_order": {"agree": 1, "disagree": 0}, "mean_difference": 3.5, "mean_absolute_difference_as_percent_of_the_mean_size": 29.4, "mean_absolute_difference_in_changes_between_members_as_percent_of_their_mean_size": 200.0}}}, {"quantity": "the fall in the conductivity, as a mean over directions, at 300 K with 1e20 defects per cm³, in per cent", "methods_and_checks": ["Each value is from VASP's force constants in that method, our T-matrix for one defect, and phono3py's Boltzmann equation, with our own sum over the three lowest branches. HSE06 and PBEsol take part of their force constants from r²SCAN, so the three aren't independent. Scattering by free carriers is left out, and for dopants that give them the measured added resistivity is typically four times r²SCAN's. For other impurities r²SCAN's is typically off by a factor of 1.6, either way. Both missed our pass mark of 1.5. Defects nearly always lower the conductivity, so the tally of signs says little here."], "members": [{"member": "InAs", "r²SCAN": 23.8, "HSE06": 23.3, "PBEsol": 26.4}, {"member": "InP", "r²SCAN": 42.1, "HSE06": 42.6, "PBEsol": 42.6}], "agreement": {"margin": 1.0, "all methods": {"on_each_member's_sign": {"agree": 2, "disagree": 0}, "on_each_pair's_order": {"agree": 1, "disagree": 0}}, "HSE06 against r²SCAN": {"on_each_member's_sign": {"agree": 2, "disagree": 0}, "on_each_pair's_order": {"agree": 1, "disagree": 0}, "mean_difference": 0.0, "mean_absolute_difference_as_percent_of_the_mean_size": 1.5, "mean_absolute_difference_in_changes_between_members_as_percent_of_their_mean_size": 5.5}, "PBEsol against r²SCAN": {"on_each_member's_sign": {"agree": 2, "disagree": 0}, "on_each_pair's_order": {"agree": 1, "disagree": 0}, "mean_difference": 1.55, "mean_absolute_difference_as_percent_of_the_mean_size": 4.7, "mean_absolute_difference_in_changes_between_members_as_percent_of_their_mean_size": 11.5}}}, {"quantity": "the guest's mean stiffness against being moved alone, as a change in per cent from that of the atom that it replaces", "methods_and_checks": ["Each value is from VASP's force constants in that method, our T-matrix for one defect, and phono3py's Boltzmann equation, with our own sum over the three lowest branches. HSE06 and PBEsol take part of their force constants from r²SCAN, so the three aren't independent. Scattering by free carriers is left out, and for dopants that give them the measured added resistivity is typically four times r²SCAN's. For other impurities r²SCAN's is typically off by a factor of 1.6, either way. Both missed our pass mark of 1.5."], "members": [{"member": "InAs", "r²SCAN": -20.0, "HSE06": -23.0, "PBEsol": -14.0}, {"member": "InP", "r²SCAN": -24.0, "HSE06": -26.0, "PBEsol": -17.0}], "agreement": {"margin": 2.0, "all methods": {"on_each_member's_sign": {"agree": 2, "disagree": 0}, "on_each_pair's_order": {"agree": 1, "disagree": 0}}, "HSE06 against r²SCAN": {"on_each_member's_sign": {"agree": 2, "disagree": 0}, "on_each_pair's_order": {"agree": 1, "disagree": 0}, "mean_difference": -2.5, "mean_absolute_difference_as_percent_of_the_mean_size": 11.4, "mean_absolute_difference_in_changes_between_members_as_percent_of_their_mean_size": 25.0}, "PBEsol against r²SCAN": {"on_each_member's_sign": {"agree": 2, "disagree": 0}, "on_each_pair's_order": {"agree": 1, "disagree": 0}, "mean_difference": 6.5, "mean_absolute_difference_as_percent_of_the_mean_size": 29.5, "mean_absolute_difference_in_changes_between_members_as_percent_of_their_mean_size": 25.0}}}]}